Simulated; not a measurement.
{"formula": "Sc6NiRh5", "space_group": "Immm", "property": "Bader charges", "method": {"name": "r²SCAN, with Bader's analysis of the density", "program": "our DFT code", "known_error": "In our tests on over 100 crystals, our DFT code's and VASP's mean charges of an element differed by 0.01 e in the median, and by about 0.3 e at most, in perchlorates, where our DFT code's match a calculation with all the electrons."}, "notes": ["Sites are numbered by element in the order of the structure's list, and are given only where an element's atoms differ by 0.05 e or more.", "A Bader charge is not an oxidation state: in a salt it's usually smaller, and in an alloy it also counts how the atoms share the space.", "Our own script averages the atoms' charges, and gives any maximum of the density on a bond between two like atoms of a non-metal or metalloid to those atoms.", "Electrons between the atoms, as in an electride, count as an atom's unless the density has a maximum there."], "structure": {"cell": {"a": 4.531, "b": 6.397, "c": 13.593}, "sites": [["Sc", "4g", 0, 0.2481, 0], ["Sc", "8l", 0, 0.251, 0.3342], ["Ni", "2b", 0, 0.5, 0.5], ["Rh", "2c", 0.5, 0.5, 0], ["Rh", "4i", 0, 0, 0.1665], ["Rh", "4j", 0.5, 0, 0.3337]], "relaxed_in": "r²SCAN", "starting_structure": "a calculated one from the Alexandria database"}, "values": {"mean_charges_e": {"Sc": 1.56, "Ni": -1.2, "Rh": -1.63}, "charges_of_unlike_sites_e": {"Rh1": -1.67, "Rh2": -1.68, "Rh3": -1.56}, "mean_basin_volumes_Å3": {"Sc": 10.2, "Ni": 19.2, "Rh": 23.3}}, "ground_state": {"method": "r²SCAN", "program": "our DFT code", "energy_above_hull_meV_per_atom": 12, "magnetic_order": "none"}, "run_times": {"this_property": ["Our DFT code, r²SCAN single point with Bader charges (12 atoms, 576 k-points): 16 s on 16 vCPUs (AMD EPYC)."]}}